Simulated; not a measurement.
{"formula": "Mg5Ag4Sn", "space_group": "P4/mmm", "property": "electric field gradients and quadrupole couplings", "method": {"name": "r²SCAN", "program": "dft", "known_error": "In our tests on 74 crystals, 83 quadrupole couplings of various elements lay typically 10% from the measured ones, and within 25% four times in five, though small ones can be far off."}, "notes": ["The gradients are for atoms at rest. Vzz is the tensor's principal value of largest size. A coupling is the size of eQVzz/h, for the isotope's tabulated quadrupole moment Q (Stone, IAEA, INDC(NDS)-0833, 2021). A site's number counts its element's sites in the structure's order.", "Spin–orbit coupling is left out, which can move the gradients at and beside Sn. In our tests it moved some heavy elements' by next to nothing, and Bi's in Bi₂Se₃ by over half."], "caution": "Some of these results are doubtful; see the notes after them.", "values": {"sites": {"Mg1": {"Vzz_1e21_V_per_m2": 0.06, "asymmetry": 0.0, "Vzz_axis": "along c", "isotope": "25Mg", "quadrupole_coupling_size_MHz": 0.268, "highest_NQR_line_MHz": 0.08}, "Mg2": {"Vzz_1e21_V_per_m2": 0.18, "asymmetry": 0.0, "Vzz_axis": "along c", "isotope": "25Mg", "quadrupole_coupling_size_MHz": 0.867, "highest_NQR_line_MHz": 0.26}, "Mg3": {"Vzz_1e21_V_per_m2": 0.07, "asymmetry": 0.0, "Vzz_axis": "along c", "isotope": "25Mg", "quadrupole_coupling_size_MHz": 0.344, "highest_NQR_line_MHz": 0.103}, "Ag1": {"Vzz_1e21_V_per_m2": null}, "Ag2": {"Vzz_1e21_V_per_m2": 1.61, "asymmetry": 0.0}, "Sn": {"Vzz_1e21_V_per_m2": -5.53, "asymmetry": 0.0}}}, "structure": {"cell": {"a": 3.331, "c": 17.251}, "sites": [["Mg", "1a", 0, 0, 0], ["Mg", "2g", 0, 0, 0.1889], ["Mg", "2g", 0, 0, 0.378], ["Ag", "2h", 0.5, 0.5, 0.0948], ["Ag", "2h", 0.5, 0.5, 0.2827], ["Sn", "1d", 0.5, 0.5, 0.5]], "relaxed_in": "r²SCAN", "starting_structure": "a calculated one from the Alexandria database"}, "ground_state": {"method": "r²SCAN", "program": "dft", "energy_above_hull_meV_per_atom": 34, "magnetic_order": "none"}, "notes_on_the_results": {"notes": ["In 10²¹ V/m², Vzz comes out as −0.73 (asymmetry 0.00) at Ag1. That isn't given as a value, since it changes much with the k-points.", "At Mg1, a coarser mesh of k-points changes the gradient by 44%.", "At Mg2, a coarser mesh of k-points changes the gradient by 19%.", "At Mg3, a coarser mesh of k-points changes the gradient by 26%.", "At Ag2 and Sn, a coarser mesh of k-points may change the gradient by up to a quarter, or by 0.04 × 10²¹ V/m² where it is small."]}, "run_times": {"this_property": ["r²SCAN single point with electric field gradients (10 atoms, 2,028 k-points): 13 s on 16 vCPUs (AMD EPYC).", "r²SCAN single point with electric field gradients (10 atoms, 968 k-points): 31 s on 4 vCPUs (AMD EPYC).", "Together these used 5.5 vCPU-minutes."]}}